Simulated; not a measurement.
{"formula": "Ag8CuF6", "space_group": "P-1", "property": "band gap", "method": {"name": "HSE06, without phonons or spin–orbit coupling", "program": "dft", "known_error": "In our tests HSE06 left no gap in two magnets that are measured to have one of about 1 eV or more."}, "notes": ["The calculation keeps the crystal's symmetry, so it could miss a gap that needs orbitals or charges to order, or atoms to pair.", "The remaining notes are on the crystal's structure and ground state.", "Without a U, r²SCAN can turn an insulating oxide or halide with moments into a metal.", "r²SCAN can give a metal moments that are too large, or that the real one lacks, and can choose the wrong order."], "caution": "The crystal's structure or ground state is in some doubt; see the notes after the results.", "structure": {"cell": {"a": 5.436, "b": 5.462, "c": 8.878, "alpha": 91.17, "beta": 106.09, "gamma": 119.75}, "sites": [["Ag", "2i", 0.0975, 0.8896, 0.6271], ["Ag", "2i", 0.2686, 0.7846, 0.3743], ["Ag", "2i", 0.3887, 0.6873, 0.0844], ["Ag", "2i", 0.4051, 0.5236, 0.6258], ["Cu", "1a", 0, 0, 0], ["F", "2i", 0.0205, 0.7364, 0.8657], ["F", "2i", 0.1537, 0.3063, 0.8378], ["F", "2i", 0.3963, 0.1271, 0.1402]], "relaxed_in": "r²SCAN", "starting_structure": "a calculated one from the Alexandria database"}, "values": {"band_gap_eV": 0.0, "sizes_of_the_largest_moments_within_atomic_spheres_μB": {"Cu": 0.81}}, "ground_state": {"method": "r²SCAN", "program": "dft", "energy_above_hull_meV_per_atom": 82, "band_gap_eV": 0.0, "magnetic_order": "ferromagnetic", "kind_of_order_is_decided_in_this_method": false}, "notes_on_the_results": {"notes": ["Neither spin has a gap at the Fermi level in HSE06.", "The remaining notes are on the crystal's structure and ground state.", "The crystal's relaxation began in space group R-3 with 15 atoms in the primitive cell, and didn't keep that symmetry.", "The magnetic order is undecided, since the lowest states are too close to rank with confidence."]}, "run_times": {"this_property": ["HSE06 single point with band energies, 2 runs (15 atoms, 75 k-points, bands at 7 k-points, spin-polarised): 3.5 to 4.9 min each on 16 vCPUs (Intel Xeon).", "PBEsol+U single point, 2 runs (15 atoms, 18 k-points, spin-polarised): 11 to 12 s each on 4 vCPUs (Intel Xeon).", "PBEsol+U search for the lowest filling of the orbitals (15 atoms, 18 k-points, spin-polarised, light settings): 22 s on 4 vCPUs (Intel Xeon).", "Together these used 2.3 vCPU-hours."]}}